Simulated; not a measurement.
{"formula": "Rb2Cu3InF12", "space_group": "C2/m", "property": "Bader charges", "method": {"name": "r²SCAN, with Bader's analysis of the density", "program": "our DFT code", "known_error": "In our tests on over 100 crystals, our DFT code's and VASP's mean charges of an element differed by 0.01 e in the median, and by about 0.3 e at most, in perchlorates, where our DFT code's match a calculation with all the electrons."}, "notes": ["Sites are numbered by element in the order of the structure's list, and are given only where an element's atoms differ by 0.05 e or more.", "A Bader charge is not an oxidation state: in a salt it's usually smaller, and in an alloy it also counts how the atoms share the space.", "Our own script averages the atoms' charges, and gives any maximum of the density on a bond between two like atoms of a non-metal or metalloid to those atoms.", "Electrons between the atoms, as in an electride, count as an atom's unless the density has a maximum there.", "The remaining notes are on the crystal's structure and ground state.", "Without a U, r²SCAN can turn an insulating oxide or halide with moments into a metal.", "r²SCAN can give a metal moments that are too large, or that the real one lacks, and can choose the wrong order."], "caution": "The crystal's structure or ground state is in some doubt; see the notes after the results.", "structure": {"cell": {"a": 12.189, "b": 7.357, "c": 7.532, "beta": 124.97}, "sites": [["Rb", "4i", 0.3963, 0, 0.6669], ["Cu", "2a", 0, 0, 0], ["Cu", "4e", 0.25, 0.25, 0], ["In", "2c", 0, 0, 0.5], ["F", "4i", 0.1071, 0, 0.3703], ["F", "4i", 0.3091, 0, 0.0151], ["F", "8j", 0.1161, 0.2233, 0.6934], ["F", "8j", 0.1227, 0.1873, 0.059]], "relaxed_in": "r²SCAN", "starting_structure": "a calculated one from the Alexandria database"}, "values": {"mean_charges_e": {"Rb": 0.94, "Cu": 1.56, "In": 2.19, "F": -0.73}, "charges_of_unlike_sites_e": {"Cu1": 1.44, "Cu2": 1.62, "F1": -0.78, "F2": -0.73, "F3": -0.74, "F4": -0.7}, "mean_basin_volumes_Å3": {"Rb": 29.5, "Cu": 8.0, "In": 11.4, "F": 14.9}}, "ground_state": {"method": "r²SCAN", "program": "our DFT code", "energy_above_hull_meV_per_atom": 15, "magnetic_order": "antiferromagnetic"}, "notes_on_the_results": {"notes": ["The remaining notes are on the crystal's structure and ground state.", "The crystal's relaxation began in space group R-3m with 18 atoms in the primitive cell, and didn't keep that symmetry.", "Against the structure on which the magnetic orders were first compared, the lowest one's relaxation strains the crystal by up to 3.5% and shifts atoms by up to 0.30 Å."]}, "run_times": {"this_property": ["Our DFT code, r²SCAN single point with Bader charges (36 atoms, 75 k-points, spin-polarised): 73 s on 16 vCPUs (Intel Xeon)."]}}